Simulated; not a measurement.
{"formula": "ErScS3", "space_group": "Pnma", "property": "electronic permittivity and Born charges", "method": {"name": "HSE06 perturbation theory, with the ions held, on the structure from r²SCAN", "program": "our DFT code", "known_error": "In our tests of HSE06 on 19 crystals without moments, the electronic permittivity was typically 2% from the measured one, and at worst 35% too low, but no tested crystal had 4f in the core."}, "notes": ["The indices and the reflectance, at normal incidence, hold well below the gap and above the vibrations, and the polarisability is by Clausius and Mossotti's relation. A single permittivity is a mean over directions, and the single index and the reflectance follow from the mean electronic permittivity. The principal indices are listed lowest first, and the birefringence is their spread.", "Tensors have x along a and y in the plane of a and b, and a Born tensor is that of the atom at its site's listed position, with a row for each direction of the field. An element's sites are numbered in the structure's order.", "The structure's stability wasn't tested in HSE06.", "The remaining notes are on the crystal's structure and ground state.", "Er is calculated as trivalent, with its 4f electrons held in the core, so their moment and levels are left out. Its PAW file is pslibrary's, regenerated with an added f projector that was set by agreement with VASP.", "The gap in r²SCAN is usually too narrow, but the 4f levels that are left out, above all Pr's and Tb's, can really lie inside a wide gap, and make the real one narrower still."], "values": {"electronic_permittivity": 6.69, "refractive_index": 2.59, "principal_refractive_indices": [2.56, 2.57, 2.63], "birefringence": 0.07, "reflectance_below_the_gap": 0.196, "electronic_polarisability_Å3_per_formula_unit": 16.4, "electronic_permittivity_tensor": [[6.92, 0, 0], [0, 6.61, 0], [0, 0, 6.55]], "born_charges_e": [{"site": "Er", "mean": 3.93, "tensor": [[4.37, 0, -0.01], [0, 3.51, 0], [0.14, 0, 3.9]]}, {"site": "Sc", "mean": 4.03, "tensor": [[4.28, -0.14, -0.06], [-0.08, 3.94, -0.07], [0.47, 0.44, 3.88]]}, {"site": "S1", "mean": -2.67, "tensor": [[-2.17, 0, -0.76], [0, -3.24, 0], [-0.55, 0, -2.59]]}, {"site": "S2", "mean": -2.65, "tensor": [[-3.24, 0.22, 0.57], [0.21, -2.11, -0.14], [0.47, -0.15, -2.59]]}]}, "structure": {"cell": {"a": 6.953, "b": 9.512, "c": 6.338}, "sites": [["Er", "4c", 0.101, 0.25, 0.458], ["Sc", "4a", 0, 0, 0], ["S", "4c", 0.4492, 0.25, 0.6483], ["S", "8d", 0.184, 0.5733, 0.676]], "relaxed_in": "r²SCAN", "starting_structure": "a calculated one from the Materials Project"}, "ground_state": {"method": "r²SCAN", "program": "our DFT code", "energy_above_hull_meV_per_atom": 16, "magnetic_order_without_4f_moments": "none"}, "notes_on_the_results": {"notes": ["The field's first k-mesh was too coarse, so HSE06's response is from a finer one.", "The remaining notes are on the crystal's structure and ground state.", "The crystal's relaxation began in space group Pna2_1 with 20 atoms in the primitive cell, and ended within 0.03 Å of the higher symmetry of space group Pnma."]}, "run_times": {"this_property": ["Our DFT code, HSE06 single point (20 atoms, 18 k-points): 2.5 min on 16 vCPUs (Intel Xeon).", "Our DFT code, HSE06 DFPT permittivity and Born charges with their ground state, 2 runs (20 atoms): 9.6 min (18 k-points) and 6.0 h (54 k-points) on 32 vCPUs (Intel Xeon).", "Our DFT code, r²SCAN DFPT permittivity and Born charges with their ground state, 2 runs (20 atoms): 95 s (18 k-points) and 5.0 min (36 k-points, 384-point k-mesh for the field's response in a reduced basis) on 16 vCPUs (Intel Xeon).", "Together these used 200 vCPU-hours."]}}